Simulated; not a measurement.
{"formula": "Na3LaNp2Se6", "space_group": "C2/m", "property": "effective masses", "method": {"name": "r²SCAN+rVV10 without spin–orbit coupling or phonons, as the bare bands' conductivity masses, averaged over each edge's carriers at 300 K", "program": "The DFT code and BoltzTraP2 26.3.1", "known_error": "We have no test on magnets or on f bands, whose masses depend strongly on the functional."}, "notes": ["A carrier's mass is the harmonic mean over directions.", "The distance to the next band is the least at one k-point, among the states within 0.1 eV of the edge.", "A density-of-states mass is that of one band with both spins which would hold as many carriers.", "The moments are held in their order, which a real crystal may have lost at 300 K. Another order, even of nearly the same energy, can halve or double a heavy mass.", "In reality an actinide's 5f bands are much changed by spin–orbit coupling and by correlation, which are left out, so the figures for any edge that is made of them are only a rough guide.", "Coordinates of k are in the reciprocal axes of the conventional cell.", "The remaining notes are on the crystal's structure and ground state.", "A partly filled 5f shell has several states in r²SCAN, and a calculation can end in one that is up to 0.1 eV per atom above the lowest, with another gap and another ranking of the magnetic orders.", "The ground state's moments on neptunium are the spins alone, without the orbital moments that spin–orbit coupling brings. The real moments on neptunium, and their order, may be quite different, or they may vanish.", "r²SCAN puts the filled 5f levels of neptunium too high and the empty ones too low, so the real gap may be much wider than r²SCAN's.", "With spin–orbit coupling a gap in r²SCAN+rVV10 is usually too narrow, so it needn't be nearer the real one than the gap without.", "r²SCAN+rVV10 can choose the wrong magnetic order, or give one to a crystal that really has none."], "caution": "Some of these results are doubtful; see the notes after them.", "values": {"electron_mass_mₑ": 0.45, "electron_masses_by_direction_mₑ": {"along b": 0.38, "along a": 0.39, "normal to the ab plane": 0.67}, "electron_density_of_states_mass_mₑ": 0.72, "effective_density_of_conduction_states_at_300_K_per_cm3": 1.5e+19, "conduction_bottom_at": "zone-boundary point k = (0, 1, 0)", "distance_to_the_next_conduction_band_of_its_spin_eV": 0.35, "distance_to_the_conduction_bottom_of_the_other_spin_eV": 0.38, "hole_mass_mₑ": 1.2, "hole_masses_by_direction_mₑ": {"along a": 0.85, "along b": 0.87, "normal to the ab plane": 11}, "hole_density_of_states_mass_mₑ": 1.6, "effective_density_of_valence_states_at_300_K_per_cm3": 5.2e+19, "valence_top_at": "Γ", "distance_to_the_next_valence_band_of_its_spin_eV": 0.0, "distance_to_the_valence_top_of_the_other_spin_eV": 1.66}, "structure": {"cell": {"a": 7.411, "b": 12.836, "c": 7.264, "beta": 109.89}, "sites": [["Na", "2a", 0, 0, 0], ["Na", "4g", 0, 0.334, 0], ["La", "2d", 0, 0.5, 0.5], ["Np", "4h", 0, 0.1667, 0.5], ["Se", "4i", 0.2413, 0, 0.7401], ["Se", "8j", 0.2492, 0.3306, 0.7392]], "relaxed_in": "r²SCAN+rVV10", "starting_structure": "a calculated one from the Alexandria database"}, "ground_state": {"method": "r²SCAN+rVV10", "program": "dft", "energy_above_hull_meV_per_atom": 0, "magnetic_order": "ferromagnetic", "kind_of_order_is_decided_in_this_method": false}, "notes_on_the_results": {"notes": ["Two bands of one spin meet at the valence top, to within 5 meV.", "The gap of these bands, 0.77 eV, is well under HSE06's, 1.46, so their edges may be other states than the real ones, or have other shapes.", "The remaining notes are on the crystal's structure and ground state.", "The magnetic order is undecided, since the lowest states are too close to rank with confidence.", "The gap depends on the order: in r²SCAN+rVV10 and on the same k-points, another state, with opposed spins and no net moment, has a gap that is 0.33 eV wider."]}, "run_times": {"this_property": ["r²SCAN+rVV10 single point with band energies, 6 runs (12 atoms, 144 k-points, spin-polarised): from 88 s (bands at 55 k-points) to 3.2 min (bands at 320 k-points) on 16 vCPUs (Intel Xeon), summing to 15 min.", "BoltzTraP2, band interpolation and Boltzmann transport (12 atoms, 7 bands, 659 irreducible k-points): 34 s on 4 vCPUs (AMD EPYC).", "Together these used 4.1 vCPU-hours."]}}